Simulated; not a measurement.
{"title": "Diffusion of Cd through AuAl₂, by Al vacancies", "series": ["Cd in intermetallic compounds, on a host atom's site", "Guests in AuAl₂, on the Al site"], "method": "Plane-wave PAW DFT in our DFT code, in a neutral periodic cell of the ideal crystal, of fixed size, at 0 K, with no zero-point energy or spin–orbit coupling. The learned potential PET-MAD-S 1.6 proposed starting structures, and gives none of the values. r²SCAN relaxed them with quicker settings: a 2×2×2 k-mesh, a smearing of 0.2 eV, coarser grids, larger cores for a host's late metals, and plane waves that fade out around 390 eV. r²SCAN's energies are single points at those structures, on a 6×6×6 mesh (interpolated from a coarser one) with that cutoff at 450 eV and a search for lower electronic and magnetic states, and are extrapolated from a smearing of 0.1 eV to none. PBEsol, RPBE and optB86b-vdW gave single points on the coarse mesh, with spin only where r²SCAN has moments and with those structures stretched to each one's own lattice, and take r²SCAN's correction for the mesh.", "search": "The potential found 8 forms and tried 32 paths between them. r²SCAN then made 10 relaxations, screened the saddles that could matter by single points, and made 5 climbing-image elastic bands, from bent starts. No saddle's vibrations were calculated. The search allows one vacancy, within 5.5 Å of the guest, and at most one host atom on a wrong site, so it leaves out clusters of vacancies. This is diffusion through the perfect lattice, while in a real film grain boundaries are often much faster.", "definitions": "The migration barrier is the highest saddle of the lowest path found on which the guest can travel without end, over the defect's lowest form. The pair has to travel as a whole, so the vacancy must also get round the guest, or leave it and come back. A binding energy is positive where the two attract. The activation energies are the highest saddle over the lone guest on its site, with and without the cost of making the vacancy, and hold at low temperature while few guests are paired. But where a vacancy costs less than the binding energy, most guests on these sites are paired in equilibrium, so the one with equilibrium vacancies counts from the pair, and equals the migration barrier. Clusters aren't allowed for. A guest that prefers another sort of site has to pay that difference too. A removed host atom goes to a reservoir at either of two limits. Each is where the host meets that pure element (face-centred cubic Au; face-centred cubic Al) or, if that comes first, where the other element's vacancies cost nothing. Each method has its own limits, which are named as in r²SCAN. These are outer bounds, which ignore antisites, the host's other compounds and any that the guest would form. A relaxation volume is by how much the defect would swell a free crystal, and directions are on the conventional cell's three axes.", "known_errors": "Against measurements, the main method's activation energies with equilibrium vacancies, taken at a pure element's chemical potential or midway between the two and not at these records' narrower limits, were 51% off on average (2.25 eV, and at worst 101% too high, for Mo in MoSi₂) for 10 cases in TiC, ZrC, NbC, NiAl, MoSi₂, TiSi₂, CoSi₂ and TiN, and 9 were too high. That misses our mark for the values. The other functionals erred alike. The cell's size and the search's limits explain a part. The rest, which wasn't tested, is probably that real samples are off stoichiometry, and diffuse by clusters of defects or along boundaries. So diffusion in a real film may be many decades faster. The barrier wasn't checked apart from the other terms. In tests, a final mesh 1.6 times as dense moved 9 barriers by 0.01 eV on average (0.4% of their size, and 0.03 eV at most), and 21 vacancies' formation energies by 0.03 eV on average (1.4% of their size, and 0.13 eV at most). Cells of twice the size moved 14 barriers by 0.09 eV on average (3.0% of their size, and 0.39 eV at most), and 12 vacancies' formation energies by 0.07 eV on average (2.3% of their size, and 0.29 eV at most). VASP in our DFT code's place moved 7 barriers by 0.01 eV on average (0.3% of their size, and 0.02 eV at most), and 4 vacancies' formation energies by 0.01 eV on average (0.3% of their size, and 0.02 eV at most). The search can miss a lower path or form. Of 53 routes that a test searched again, twice as hard and with other potentials, 4 ended with a saddle or a resting form over 0.1 eV lower, and 2 with one that much higher, by up to 23% of the barrier. Binding energies are less sure in proportion. The denser mesh moved 7 of them by 0.03 eV on average (9% of their size, and 0.06 eV at most), and the larger cells moved 10 by 0.04 eV (10%, and 0.14 eV at most).", "host": {"name": "AuAl₂", "structure": "fluorite", "space_group": "Fm-3m (225)", "r²SCAN lattice constants, Å": [6.012, 6.012, 6.012], "r²SCAN bulk modulus, GPa": 118, "supercell": "96 sites, at least 12.02 Å from their images", "formation energy, eV per atom": {"r²SCAN": -0.48, "PBEsol": -0.45, "RPBE": -0.42, "optB86b-vdW": -0.44}, "r²SCAN mean Bader charges, e": {"Au": -3.81, "Al": 1.9}, "r²SCAN chemical potentials, in eV from the pure elements'": {"Au-rich": {"Au": 0.0, "Al": -0.73}, "Al-rich": {"Au": -1.45, "Al": 0.0}}}, "values": {"migration barrier, eV": {"r²SCAN": 1.1, "PBEsol": 0.97, "RPBE": 0.89, "optB86b-vdW": 0.91}, "vacancy's formation energy, eV": {"against pure Al": {"r²SCAN": 1.9, "PBEsol": 1.92, "RPBE": 1.49, "optB86b-vdW": 1.74}, "Au-rich": {"r²SCAN": 1.18, "PBEsol": 1.24, "RPBE": 0.86, "optB86b-vdW": 1.08}, "Al-rich": {"r²SCAN": 1.9, "PBEsol": 1.92, "RPBE": 1.49, "optB86b-vdW": 1.74}}, "activation energy with equilibrium vacancies, eV": {"Au-rich": {"r²SCAN": 2.17, "PBEsol": 2.16, "RPBE": 1.67, "optB86b-vdW": 1.93}, "Al-rich": {"r²SCAN": 2.89, "PBEsol": 2.83, "RPBE": 2.3, "optB86b-vdW": 2.59}}, "binding energy of the lowest pair, eV": {"r²SCAN": 0.11, "PBEsol": 0.05, "RPBE": 0.08, "optB86b-vdW": 0.06}, "activation energy at a fixed concentration of vacancies, eV": {"r²SCAN": 0.99, "PBEsol": 0.91, "RPBE": 0.81, "optB86b-vdW": 0.85}, "r²SCAN binding energy of a pair 5.21 Å apart, eV": 0.08, "the path's highest hop that moves the guest": {"in which": "the guest moves 2.82 Å", "its top over the lowest pair, eV": {"r²SCAN": 0.7, "PBEsol": 0.66, "RPBE": 0.55, "optB86b-vdW": 0.62}}, "directions": "That barrier is for travel in all three dimensions.", "agreement": "r²SCAN, PBEsol, RPBE and optB86b-vdW put the migration barrier from 0.89 to 1.10 eV, a spread of 19% of r²SCAN's value."}, "rates": {"about": "Each is log₁₀ of a rate in s⁻¹, as ν exp(−E/kT) with that functional's energy. ν is 4.8 THz, the frequency in a sine-shaped well of the limiting hop's r²SCAN height, length and mass. That leaves out the entropy and the number of equivalent hops, which can add two or more decades, and an error of 0.1 eV is 0.75 decades at 400 °C.", "one pair's passages over the highest saddle": {"100 °C": {"r²SCAN": -2.2, "PBEsol": -0.4, "RPBE": 0.7, "optB86b-vdW": 0.4}, "400 °C": {"r²SCAN": 4.4, "PBEsol": 5.4, "RPBE": 6.0, "optB86b-vdW": 5.9}, "800 °C": {"r²SCAN": 7.5, "PBEsol": 8.1, "RPBE": 8.5, "optB86b-vdW": 8.4}}}, "the lowest form, in r²SCAN": {"form": "The guest is on a site of Al, 0.09 Å from its centre. Empty site: Al (2.9 Å from the guest).", "guest's nearest atoms' distances, Å": {"Au": [2.73, 2.73, 2.76, 2.76], "Al": [3.02, 3.02, 3.02, 3.02, 3.1]}, "guest's Bader charge, e": 0.31, "guest's Bader volume, Å³": 20.4, "guest's moment, μB": 0.0, "relaxation volume, Å³": 5.1, "atoms around the guest (x y z from it, Å)": "Au -1.63 -1.47 1.63; Au 1.63 -1.46 -1.63; Au -1.57 1.64 -1.57; Au 1.57 1.64 1.57; Al -3.01 0.09 0.00; Al 0.00 0.09 3.01; Al 0.00 0.09 -3.01; Al 3.02 0.09 0.00; Al 0.00 3.10 0.00"}, "the highest saddle, in r²SCAN": {"on a hop in which": "an atom of Al moves 3.02 Å", "that atom's nearest atoms' distances, Å": {"Au": [2.43, 2.44], "Al": [2.97, 2.98, 2.99, 3.05]}, "guest's nearest atoms' distances, Å": {"Au": [2.73, 2.73, 2.77, 2.77], "Al": [3.01, 3.02, 3.04, 3.06, 3.11]}, "guest's Bader charge, e": 0.34, "guest's Bader volume, Å³": 20.3, "guest's moment, μB": 0.0, "relaxation volume, Å³": 8.5, "atoms around the guest (x y z from it, Å)": "Au -1.30 -1.64 1.74; Au -1.43 1.64 -1.65; Au 1.67 -1.56 -1.56; Au 1.67 1.57 1.56; Al 0.12 3.01 0.00; Al 0.12 0.00 -3.02; Al 0.12 -3.03 0.02; Al 0.18 0.02 3.05; Al 3.11 0.00 -0.01"}, "path": {"about": "Energies here are r²SCAN's with the quicker settings, over form A, which is the lowest with the final ones. These hops can be repeated without end, and each round advances the guest by 2.13 Å along [1 -1 0] on average.", "forms": {"A": {"energy, eV": 0.0, "form": "The guest is on a site of Al, 0.09 Å from its centre. Empty site: Al (2.9 Å from the guest)."}, "B": {"energy, eV": 0.14, "form": "The guest is on a site of Al, 0.03 Å from its centre. Empty site: Al (4.2 Å from the guest)."}}, "hops": [{"from": "A", "to": "B", "in which": "an atom of Al moves 3.02 Å", "top, eV": 1.17}, {"from": "B", "to": "A", "in which": "an atom of Al moves 3.02 Å", "top, eV": 1.17}, {"from": "A", "to": "A", "in which": "the guest moves 2.82 Å", "top, eV": 0.72}]}, "run_times": ["r²SCAN relaxation of the perfect supercell, in our DFT code (96 atoms): 43 s on 16 vCPUs (AMD EPYC).", "r²SCAN single points at the full cutoff, on the fine mesh with a search for lower electronic states, and on the coarse mesh, in our DFT code, 8 runs (95 to 96 atoms): 24 to 26 s each on one H100.", "single points in PBEsol, RPBE, optB86b-vdW, in our DFT code, 4 runs (95 to 96 atoms): 11 to 22 s each on one H100.", "relaxations of a reference crystal or molecule in each functional, in our DFT code, 8 runs (1 to 3 atoms): 5 to 22 s each on 8 vCPUs (AMD EPYC, Intel Xeon, Intel Xeon 6975P-C, Intel Xeon Platinum 8488C).", "a search for forms and paths with the learned potential PET-MAD-S 1.6, which only proposes structures (95 atoms): 369 s on 8 vCPUs (AMD EPYC).", "a stretch of the search for the lowest path, which is many r²SCAN relaxations and elastic bands, in our DFT code (95 atoms): 83 s on one H100.", "a search for single sites' forms with the learned potential PET-MAD-S 1.6, which only proposes structures, 2 runs (95 to 96 atoms): 56 to 202 s each on 4 vCPUs (AMD EPYC, Intel Xeon).", "r²SCAN relaxations of one site, in our DFT code, 2 runs (95 to 96 atoms): 44 to 123 s each on 8 vCPUs (AMD EPYC, AMD EPYC 9755)."]}